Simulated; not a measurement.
{"formula": "Rb2CoS2", "space_group": "Ibam", "property": "relaxed structure and formation energy", "method": {"name": "r²SCAN+rVV10", "program": "dft", "known_error": "On compounds with a large volume per atom in our tests, it missed measured formation enthalpies by 0.06 eV per atom and volumes by 1.7% on average. Its competing phases and elements may have used any of our builds. Put on one zero, their energies agreed within 0.13 meV per atom in nine of ten, but about one magnetic run in fifty ended in another state."}, "notes": ["A learned potential took the relaxation's first steps, and DFT finished it. No distortion of lower symmetry was looked for, except any that an order of spins or orbitals brings, so the crystal may be unstable against one.", "The hull is built from a list of measured and predicted phases of these elements, in the same method. Most of those were relaxed by a learned potential and then loosely by DFT, which in a few left the potential's cell as it was.", "In our tests the cohesive energies of 22 transition metals missed by 0.4 eV per atom on average, and a compound carries its elements' errors in proportion.", "Our list of phases has no other structure of this formula, so none was compared.", "Without a U, the gap in r²SCAN+rVV10 of a compound with moments on an open d shell can be several times too narrow.", "r²SCAN+rVV10 can choose the wrong magnetic order, or give one to a crystal that really has none."], "structure": {"cell": {"a": 6.887, "b": 13.056, "c": 6.135}, "sites": [["Rb", "8j", 0.1609, 0.352, 0], ["Co", "4a", 0, 0, 0.25], ["S", "8j", 0.175, 0.0966, 0]], "relaxed_in": "r²SCAN+rVV10", "before_relaxation": {"source": "a calculated one from the Materials Project", "space_group": "Ibam", "cell": {"a": 7.058, "b": 13.25, "c": 6.094}, "sites": [["Rb", "8j", 0.1654, 0.353, 0], ["Co", "4a", 0, 0, 0.25], ["S", "8j", 0.1724, 0.0949, 0]]}}, "values": {"formation_energy_eV_per_atom": -1.043, "energy_above_hull_meV_per_atom": 0, "cohesive_energy_eV_per_atom": 3.6, "band_gap_eV": 1.59, "gap_is_direct": true, "least_direct_gap_eV": 1.59, "density_g_per_cm3": 3.54, "volume_Å3_per_atom": 27.58, "magnetic_order": "antiferromagnetic", "kind_of_order_is_decided_in_this_method": true, "net_moment_μB_per_formula_unit": 0.0, "dimensions_of_bonding": 3, "is_polar": false, "nearest_neighbours_Å": {"Co–S": 2.32, "Rb–S": 3.34}, "neighbours": {"Rb": "6 S at 3.34 to 3.60 Å and 2 Co at 3.40 Å", "Co": "4 S at 2.32 Å [CoS₄ tetrahedron, angles 97 to 117°]", "S": "2 Co at 2.32 Å (83° apart) and 6 Rb at 3.34 to 3.60 Å"}, "shortest_distances_of_other_pairs_Å": {"Co–Co": 3.07, "Rb–Rb": 3.78}, "lowest_mixture_of_other_formulas": [{"formula": "Rb9Co2S7", "space_group": "P2_12_12_1", "share_of_atoms": 0.654, "formation_energy_eV_per_atom": -1.116, "structure_is_from": "the Materials Project"}, {"formula": "Rb2Co3S4", "space_group": "Ibam", "share_of_atoms": 0.327, "formation_energy_eV_per_atom": -0.841, "structure_is_from": "the Materials Project"}, {"formula": "Co", "share_of_atoms": 0.018}], "energy_above_that_mixture_meV_per_atom": -37}, "notes_on_the_results": {"notes": ["Through its 4 S, Co shares edges with 2 Co. That count leaves out Rb.", "The formation energy is relative to bcc Rb, ferromagnetic fcc Co (lower in r²SCAN+rVV10 than its usual form) and orthorhombic S₈.", "The relaxed crystal is itself among the listed phases, one from the Materials Project, and the Materials Project or the COD lists a sample in its space group.", "The band gap is direct, at the zone-boundary point k = (0.5, 0, 0.5). The valence bands are as high at the zone-boundary point k = (0, 0.5, 0.5), to within 0.01 eV. Here k is in the reciprocal axes of the conventional cell."]}, "run_times": {"relaxation_and_ground_state": ["r²SCAN+rVV10 single point, 6 runs (10 atoms): from 8 s (48 k-points, light settings) to 13 s (48 k-points, spin-polarised, light settings) on 4 vCPUs (AMD EPYC), summing to 62 s.", "r²SCAN+rVV10 single point, 9 runs (spin-polarised): from 7 s (20 atoms, 24 k-points, light settings) to 15 s (20 atoms, 32 k-points, light settings) on 16 vCPUs (AMD EPYC), summing to 97 s.", "r²SCAN+rVV10 relaxation, 2 runs (10 atoms, spin-polarised): 9 s (75 k-points, 5 steps) and 10 s (32 k-points, 4 steps) on 16 vCPUs (AMD EPYC).", "r²SCAN+rVV10 single point with band energies, 2 runs (10 atoms, 147 k-points, spin-polarised): 15 s (bands at 29 k-points) and 20 s (bands at 62 k-points) on 16 vCPUs (AMD EPYC).", "Together these used 44 vCPU-minutes."]}}